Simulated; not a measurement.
{"formula": "TlLa2NpO8", "space_group": "P2/m", "property": "band gap", "method": {"name": "HSE06, without phonons or spin–orbit coupling, but for the values that name the coupling", "program": "dft", "known_error": "In our three tests on gaps that end in an empty f level, HSE06 without spin–orbit coupling lay 0 to 1.1 eV above the measured optical gap."}, "notes": ["The change that spin–orbit coupling makes to the gap is from HSE06 made self-consistent with it.", "Coordinates of k are in the reciprocal axes of the conventional cell."], "values": {"band_gap_eV": 2.6, "gap_type": "indirect", "valence_top_at": "zone-boundary point k = (0, 0.5, 0)", "conduction_bottom_at": "zone-boundary point k = (0.5, 0, 0)", "least_direct_gap_eV": 2.88, "least_direct_gap_at": "zone-boundary point k = (0.5, 0, 0)", "band_gap_with_spin_orbit_eV": 2.42, "least_direct_gap_with_spin_orbit_eV": 2.6}, "structure": {"cell": {"a": 4.123, "b": 7.91, "c": 5.481, "beta": 97}, "sites": [["Tl", "1a", 0, 0, 0], ["La", "2l", 0.5, 0.256, 0.5], ["Np", "1b", 0, 0.5, 0], ["O", "2m", 0.3874, 0, 0.255], ["O", "2n", 0.4269, 0.5, 0.221], ["O", "4o", 0.0555, 0.2987, 0.7696]], "relaxed_in": "r²SCAN", "starting_structure": "a calculated one from the Alexandria database"}, "ground_state": {"method": "r²SCAN", "program": "dft", "energy_above_hull_meV_per_atom": 61, "band_gap_eV": 1.18, "band_gap_with_spin_orbit_eV": 1.05, "magnetic_order": "none"}, "run_times": {"this_property": ["HSE06 single point with band energies, 2 runs (12 atoms): 44 s (24 k-points, bands at 1 k-point) and 4.1 min (80 k-points, bands at 8 k-points) on 16 vCPUs (Intel Xeon).", "HSE06+SOC single point with band energies (12 atoms, 24 k-points, bands at 1 k-point): 5.0 min on 16 vCPUs (Intel Xeon).", "Together these used 2.6 vCPU-hours."]}}